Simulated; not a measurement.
{"formula": "PdS2", "space_group": "Pbca", "property": "point defect", "of": {"defect": "interstitial H"}, "method": {"name": "HSE06 supercell at one k-point, with the atoms held where r²SCAN+rVV10 left them after a search in PBEsol, and corrected for its size", "program": "VASP 6.6.1, with our DFT code for the band gap and the permittivities, and pydefect 0.10.1 for the correction", "known_error": "This sort of defect wasn't checked systematically, but donors' levels deeper than 0.1 eV were 0.3 eV from measured ones on average, and anion vacancies' 0.5 eV; those tests had no host whose gap r²SCAN closes."}, "notes": ["Only the nearest neighbours are listed, so longer bonds may be left out."], "caution": "Some of these results are doubtful; see the notes after them.", "values": {"host_band_gap_eV": 0.86, "stable_charges": [1, -1], "transition_levels": [{"charges": "+1/-1", "above_valence_band_eV": 0.43, "below_conduction_band_eV": 0.43}]}, "structure": {"cell": {"a": 5.479, "b": 5.562, "c": 7.511}, "sites": [["Pd", "4a", 0, 0, 0], ["S", "8c", 0.1049, 0.1104, 0.4175]], "relaxed_in": "r²SCAN+rVV10", "starting_structure": "a measured one from the Crystallography Open Database"}, "ground_state": {"method": "r²SCAN+rVV10", "program": "our DFT code", "energy_above_hull_meV_per_atom": 0, "magnetic_order": "none"}, "notes_on_the_results": {"notes": ["Charges from +1 to −3 were calculated, in a supercell of 48 atoms whose images lie 10.8 Å apart. There, at one mean-value k-point, away from Γ, VASP relaxed 19 defect structures with PBEsol, and then, with r²SCAN+rVV10, the best at each charge that the defect held. A relaxation stops, often at its first step in the second functional, once it is predicted to gain under 4 meV more in the first or 8 meV in the second, and that gain is counted. One that runs out of steps may have up to 50 meV left. The size correction (after Kumagai and Oba) uses a static permittivity of 6.8 to 16.5 by axis. That permittivity may not be converged.", "VASP then ran HSE06 on three of the defect's structures and on the perfect cell, with the atoms held. Those are the states that were stable in r²SCAN or might become so, and the hybrid hasn't tested any other charge. The valence-band top is the perfect cell's highest level, moved by r²SCAN's step from its k-point to the true top, and the gap of 0.9 eV is HSE06's by our DFT code.", "As the Fermi level rises through the gap, the defect's charge goes from +1 to −1. (+1/−1) lies 0.43 eV above the valence-band top and 0.43 eV below the conduction-band bottom. It takes more than one electron at once (negative U), and there the charge 0 lies 0.33 eV higher.", "Counting from the valence-band top, the study from r²SCAN+rVV10's energies, in the same gap, has (+1/−1) at 0.42 eV.", "At a charge of +1, it has 1 S at 1.52 Å. At a charge of −1, it has 1 S at 1.36 Å.", "The remaining notes are on the crystal's structure and ground state.", "Learned potentials relaxed some other structures of this formula and put them higher, and DFT didn't calculate them, so one may still be lower.", "In r²SCAN+rVV10, a gap as narrow as this crystal's is often half the real one, or less."]}, "run_times": {"this_property": ["Our DFT code, r²SCAN single point, 2 runs (12 atoms): 6 s (36 k-points) and 14 s (200 k-points) on 4 vCPUs (Intel Xeon).", "Our DFT code, r²SCAN single point with band energies, 3 runs (12 atoms, 96 k-points): from 10 s (bands at 4 k-points) to 24 s (bands at 117 k-points) on 4 vCPUs (Intel Xeon 6975P-C), summing to 47 s.", "Our DFT code, r²SCAN single point with band energies (12 atoms, 96 k-points, bands at 16 k-points): 3 s on one H100 GPU.", "Our DFT code, HSE06 single point with band energies (12 atoms, 64 k-points, bands at 4 k-points): 50 s on 16 vCPUs (AMD EPYC).", "Our DFT code, HSE06 single point (12 atoms, 64 k-points): 26 s on 16 vCPUs (AMD EPYC).", "Our DFT code, r²SCAN DFPT Γ-point phonons, permittivity and Born charges with their ground state (12 atoms, 96 k-points, further k-points of its own for the field's response): 5 s on one H100 GPU.", "pydefect, finite-size charge corrections, 23 runs: 2 s each on 4 vCPUs, summing to 46 s.", "Its runs, timed or not, include those on the perfect crystal, and the semilocal search for the defect's structures."]}}